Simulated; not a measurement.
{"formula": "Ti4SiP", "space_group": "P4/mcc", "property": "plasma frequency and Fermi velocity", "method": {"name": "r²SCAN", "program": "The DFT code and BoltzTraP2 26.3.1", "known_error": "In our tests on 28 metals, its plasma frequencies missed the measured ones by 13% in the median and were mostly too high, most of all in the magnets Fe and FeSn, at 1.7 and 2.6 times the measured."}, "notes": ["BoltzTraP2 interpolated the bands from 294 irreducible k-points. The sums over the Fermi surface are at 300 K, without spin–orbit coupling. The plasma frequency is Drude's, unscreened. All electrons are taken to have one mean free path λ, which isn't calculated. Correlations that make electrons heavier are left out."], "structure": {"cell": {"a": 6.03, "c": 4.937}, "sites": [["Ti", "8m", 0.1599, 0.3473, 0], ["Si", "2a", 0, 0, 0.25], ["P", "2c", 0.5, 0.5, 0.25]], "relaxed_in": "r²SCAN", "starting_structure": "a calculated one from the Alexandria database"}, "values": {"plasma_frequency_eV": 3.09, "rms_fermi_velocity_1e5_m_per_s": 3.38, "resistivity_times_mean_free_path_1e-16_ohm_m2": 18.5, "lowest_plasma_frequency_eV": 2.11, "highest_plasma_frequency_eV": 4.45, "resistivity_times_mean_free_path_along_best_axis_1e-16_ohm_m2": 9.92, "resistivity_times_mean_free_path_along_worst_axis_1e-16_ohm_m2": 32.7}, "ground_state": {"method": "r²SCAN", "program": "dft", "energy_above_hull_meV_per_atom": 71, "magnetic_order": "none"}, "notes_on_the_results": {"notes": ["The plasma frequency is 2.11 eV in the ab plane and 4.45 along c, with a root mean square of 3.09. On their own k-mesh, these sums have 0.48 states per eV and atom at the Fermi level.", "The resistivity times λ is 32.7 × 10⁻¹⁶ Ω m² in the ab plane and 9.92 along c, with a harmonic mean of 18.5."]}, "run_times": {"this_property": ["r²SCAN single point with band energies (12 atoms, 250 k-points, bands at 54 k-points): 29 s on 4 vCPUs (Intel Xeon).", "r²SCAN single point with band energies, 4 runs (12 atoms, 250 k-points): from 7 s (bands at 120 k-points) to 12 s (bands at 320 k-points) on 16 vCPUs (AMD EPYC), summing to 42 s.", "BoltzTraP2, band interpolation and Boltzmann transport, 3 runs (12 atoms): from 3 s (6 bands, 54 irreducible k-points) to 5 s (7 bands, 294 irreducible k-points) on 4 vCPUs (AMD EPYC), summing to 12 s.", "Together these used 14 vCPU-minutes."]}}